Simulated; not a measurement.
{"formula": "LaOs2B2", "space_group": "Fddd", "property": "optical response and colour of a metal", "method": {"name": "r²SCAN", "program": "dft", "known_error": "In our tests on 21 metals, its reflectance near 633 nm missed the measured one by 4 percentage points in the median, but by 19 to 28 in copper, TiN and AuAl₂, and in an earlier test by 38 in VN."}, "notes": ["The spectrum is that of independent particles, without local fields or spin–orbit coupling. The free electrons' damping isn't calculated, but taken as 0.1 eV. The transitions between bands are smeared by 0.1 eV, and their lifetimes, which would smooth peaks and dips, are left out.", "A reflectance is a flat surface's at normal incidence, and the colour is that of its mirror reflection in daylight. They and ε are means over polarisations. The film is free-standing and has that mean ε, and the sunlight is AM1.5G. The sphere is far smaller than the wavelength, and a value for a range is a mean over photon energy. The dip is the lowest clear local minimum from 390 to 750 nm, and its place is only rough.", "r²SCAN misplaces the f levels of La, so the transitions from or to them are unreliable.", "The lowest plasmon is taken as the first energy at which ε₁ rises through zero with an ε₂ under 2, or under 5 if that zero is sharp. The strongest peak of energy loss can lie far higher. Over 8 eV ε₁ often grazes zero, so the plasmon can be many eV wide, and another zero could have counted. Its energy hasn't been tested against measurement."], "values": {"unscreened_plasma_energy_of_free_electrons_eV": 2.91, "least_unscreened_plasma_energy_over_polarisations_eV": 2.04, "polarisation_of_plasmon_and_onset": "along b", "lowest_plasmon_eV": 16.17, "interband_onset_eV": null, "reflectance_percent": {"450 nm": 43, "550 nm": 52, "633 nm": 51, "650 nm": 50}, "permittivity_at_633_nm": {"ε1": 11, "ε2": 22}, "dip_in_reflectance": {"wavelength_nm": 430, "reflectance_percent": 41}, "interband_ε2": {"0.5 eV": 31, "0.75 eV": 26, "1 eV": 19, "1.25 eV": 20, "1.5 eV": 19, "2 eV": 23, "3 eV": 12, "5 eV": 9.6}, "colour_CIELAB": {"L*": 77, "a*": -3, "b*": 9, "C*": 9}, "sunlight_absorbed_by_an_opaque_piece_percent": 50, "daylight_through_a_10_nm_film_percent": 21, "width_of_hyperbolic_range_eV": 0.0, "absorption_of_a_small_sphere_in_water_um2_per_um3": {"400 to 700 nm": 12, "700 to 1350 nm": 4.5}, "mean_interband_ε2_from_800_to_2500_nm": 23}, "structure": {"origin_choice": 2, "cell": {"a": 6.581, "b": 9.183, "c": 10.181}, "sites": [["La", "8a", 0.125, 0.125, 0.125], ["Os", "16g", 0.125, 0.125, 0.4883], ["B", "16f", 0.125, 0.4442, 0.125]], "relaxed_in": "r²SCAN", "starting_structure": "a calculated one from the Materials Project"}, "ground_state": {"method": "r²SCAN", "program": "dft", "energy_above_hull_meV_per_atom": 0, "magnetic_order": "none"}, "notes_on_the_results": {"notes": ["The free electrons' plasma energy is 2.91 eV (2.0 along a, 3.3 along b and 3.2 along c). The plasmon is given for light polarised along b, where the crystal conducts best. That polarisation's ε₁ first rises through zero at 0.92 eV, but with an ε₂ of 22 that is too damped to count as a plasmon. The lowest zero that is sharp, or has little loss, is the plasmon at 16.17 eV.", "Up to 8 eV, the mean ε₂ of the transitions between bands has local peaks of 23 at 2.1 eV and 16 at 3.6 eV. For light polarised along b, the ε₂ of the transitions between bands is already over 1 at 0.3 eV, the lowest energy that is looked at, so no onset is given. A clear window, in which it stays under 1 just above the plasmon, is looked for only where the plasmon lies under 5 eV.", "At 633 nm, depending on the polarisation, it reflects 53% along a, 52% along b and 48% along c, a contrast of 5 points.", "The absorption of a small sphere of it in water has no strong, clear peak between 0.5 and 5 eV, but rises to 51 μm² per μm³ by 5 eV. The sphere's plasmon needs ε₁ near −3.5 and a small ε₂.", "From 3.81 eV to 4.90 eV, ε₁ is negative for one polarisation and positive for another, and that is the widest of several such stretches. But to count as hyperbolic it has to be larger in size than ε₂ in both, and no such range is 0.05 eV wide. Within that stretch it comes nearest at 4.30 eV, where ε is 1.1 + 9.8i along a, −2.5 + 13i along b and 2.1 + 10i along c."]}, "run_times": {"this_property": ["r²SCAN single point with independent-particle optics (10 atoms, 8×8×8 k-mesh, 91 empty bands): 30 min on 4 vCPUs (AMD EPYC)."]}}